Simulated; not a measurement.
{"formula": "Y7Rh2Pd2", "space_group": "Imm2", "property": "electric field gradients and quadrupole couplings", "method": {"name": "r²SCAN", "program": "our DFT code", "known_error": "In our tests on 74 crystals, none a known magnet or with a U, 83 quadrupole couplings lay typically 10% from the measured ones, but small ones can be far off, and in four salts with nearly degenerate d orbitals Fe's Mössbauer splittings were mostly 1.6 to 3 times too large."}, "notes": ["The gradients are for atoms at rest. Vzz is the tensor's principal value of largest size. A coupling is the size of eQVzz/h, for the isotope's tabulated quadrupole moment Q (Stone, IAEA, INDC(NDS)-0833, 2021). A site's number counts its element's sites in the structure's order.", "The gradients are those of the magnetic state, whose order, uneven filling of the orbitals or slight distortion can give a site a gradient or an asymmetry that the structure's symmetry forbids. Where it makes a site's atoms differ, the largest is given. An NQR line leaves out the hyperfine field of that order, which would split it.", "The remaining notes are on the crystal's structure and ground state.", "r²SCAN can give a metal moments that are too large, or that the real one lacks, and can choose the wrong order."], "caution": "Some of these results are doubtful; see the notes after them.", "structure": {"cell": {"a": 3.839, "b": 15.24, "c": 9.413}, "sites": [["Y", "2a", 0, 0, 0], ["Y", "4d", 0, 0.1171, 0.3894], ["Y", "4d", 0, 0.3091, 0.5976], ["Y", "4d", 0, 0.3726, 0.2365], ["Rh", "4d", 0, 0.2392, 0.8914], ["Pd", "2a", 0, 0, 0.635], ["Pd", "2b", 0, 0.5, 0.7265]], "relaxed_in": "r²SCAN", "starting_structure": "a calculated one from the Alexandria database"}, "values": {"sites": {"Y1": {"Vzz_1e21_V_per_m2": 3.33, "asymmetry": 0.05}, "Y2": {"Vzz_1e21_V_per_m2": 4.3, "asymmetry": 0.03}, "Y3": {"Vzz_1e21_V_per_m2": -3.82, "asymmetry": 0.03}, "Y4": {"Vzz_1e21_V_per_m2": 7.08, "asymmetry": 0.35}, "Rh": {"Vzz_1e21_V_per_m2": -7.62, "asymmetry": 0.72}, "Pd1": {"Vzz_1e21_V_per_m2": 6.01, "asymmetry": 0.57, "Vzz_axis": "along b", "isotope": "105Pd", "quadrupole_coupling_size_MHz": 95.9, "highest_NQR_line_MHz": 27.2}, "Pd2": {"Vzz_1e21_V_per_m2": -5.03, "asymmetry": 0.33, "Vzz_axis": "along b", "isotope": "105Pd", "quadrupole_coupling_size_MHz": 80.3, "highest_NQR_line_MHz": 23.6}}}, "ground_state": {"method": "r²SCAN", "program": "our DFT code", "energy_above_hull_meV_per_atom": 49, "magnetic_order": "ferromagnetic", "kind_of_order_is_decided_in_this_method": false}, "notes_on_the_results": {"notes": ["By Löwdin's projections, Pd1's d orbitals hold 9.33 electrons, and dxy + dx²−y² − (dxz + dyz)/2 − dz² is +0.04, with z along the axis of Vzz; Pd2's d orbitals hold 9.33 electrons, and dxy + dx²−y² − (dxz + dyz)/2 − dz² is −0.01, with z along the axis of Vzz. These counts move charge from anions to cations, so they compare only between sites with like neighbours, and to about 0.03 electron. A positive imbalance makes Vzz more positive, but uneven p orbitals, which aren't counted, often outweigh it.", "The gradient at Pd1 and Pd2 is what is left of large parts that cancel. In our repeats of gradients over 0.3 × 10²¹ V/m² that passed our other checks, our DFT code's and VASP's sizes differed by over a quarter at 3 of 36 sites of Pd and 12 of 55 of Pt.", "At Y1, Y2, Y3, Y4 and Rh, a coarser mesh of k-points may change the gradient by up to a quarter, or by 0.04 × 10²¹ V/m² where it is small.", "The remaining notes are on the crystal's structure and ground state.", "The magnetic order is undecided, since a rougher run with opposed spins, which are slight within the atomic spheres, ended near or below parallel spins and wasn't followed up."]}, "run_times": {"this_property": ["Our DFT code, r²SCAN single point with electric field gradients, 2 runs (11 atoms, spin-polarised): 71 s (320 k-points) and 2.5 min (864 k-points) on 16 vCPUs (AMD EPYC).", "Our DFT code, r²SCAN single point (11 atoms, 320 k-points, spin-polarised): 93 s on 16 vCPUs (AMD EPYC).", "Together these used 83 vCPU-minutes."]}}